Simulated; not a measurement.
{"formula": "TlAg2AuF8", "space_group": "P-1", "property": "refractive index and optical absorption", "method": {"name": "r²SCAN by independent particles, moved to HSE06's gap, without excitons, local fields, phonons or spin–orbit coupling", "program": "dft", "known_error": "In our tests on 54 crystals with direct gaps over 1.2 eV, it missed the refractive index measured below the gap by 3% on average, while Abbe numbers were about a quarter too high, and absorption near the edge was often only half the measured."}, "notes": ["The onsets share the error of HSE06's gap. In our one test on a compound with trivalent Cu, Ag or Au, the mixed-valent AgO, HSE06's gap was a few tenths of an eV narrower than the measured one, though it often overstates other metals' gaps between d levels.", "In our tests on five halides of Tl or Pb, HSE06's gap with the coupling was 0.4 to 1.0 eV narrower than the measured one.", "The remaining notes are on the crystal's structure and ground state.", "r²SCAN puts Cu's and Ag's filled d levels too high, so such a compound's gap is typically 1 to 2 eV too narrow, and can close."], "caution": "Some of these results are doubtful; see the notes after them.", "values": {"refractive_index_at_long_wavelengths": 1.89, "electronic_permittivity": 3.57, "refractive_index_at_589_nm": 2.05, "refractive_index_at_589_nm_by_polarisation": {"at 47° from a": 1.77, "at 30° from b": 2.15, "at 44° from a": 2.2}, "birefringence_at_long_wavelengths": 0.279, "birefringence_at_589_nm": 0.428, "abbe_number": null, "onset_of_direct_absorption_at_1_per_μm_eV": 2.56, "onset_above_band_gap_eV": 0.21, "onset_of_direct_absorption_at_10_per_μm_eV": 2.81, "direct_absorption_at_589_nm_per_μm": 0, "efficiency_of_an_ideal_solar_cell_0.5_μm_thick_by_direct_absorption_percent": 11.1}, "structure": {"cell": {"a": 3.62, "b": 5.225, "c": 9.548, "alpha": 91.6, "beta": 96.88, "gamma": 88.64}, "sites": [["Tl", "1a", 0, 0, 0], ["Ag", "2i", 0.4112, 0.506, 0.7202], ["Au", "1b", 0, 0, 0.5], ["F", "2i", -0.0462, 0.7012, 0.8468], ["F", "2i", 0.1096, 0.8223, 0.3278], ["F", "2i", 0.2699, 0.3008, 0.458], ["F", "2i", 0.4653, 0.187, 0.9054]], "relaxed_in": "r²SCAN", "starting_structure": "a calculated one from the Alexandria database"}, "ground_state": {"method": "r²SCAN", "program": "dft", "energy_above_hull_meV_per_atom": 32, "magnetic_order": "none"}, "notes_on_the_results": {"notes": ["Every transition is moved up by 1.32 eV, which makes the least direct gap 2.35 eV, as in HSE06. That is also its band gap.", "The transition across r²SCAN's least direct gap, at Γ, is forbidden or nearly so: its Kane energy 2|p|²/m is under 0.01 eV. No transition at that point up to 3.0 eV higher has a mean Kane energy of 1 eV.", "Some polarisation reaches 1 per μm at 2.44 eV, and at 2.75 eV all of them do, a spread of 0.31 eV. The first polarisation lies at 5° from a and the last at 44° from c, 67° apart.", "Up to 9 eV, the mean ε₂, smoothed by 0.1 eV, has peaks of 4.0 at 3.1 eV, 0.94 at 4.9 eV, 1.9 at 6.8 eV and 3.5 at 7.9 eV.", "The mean index rises by 0.2509 from 656 to 486 nm, for an Abbe number of 4.2, which doesn't count, since the crystal absorbs at or near those wavelengths.", "Sunlight (AM1.5G) offers 8.2 mA/cm² above the band gap of 2.35 eV, of which a film 500 nm thick on a mirror, with no reflection at its front, absorbs 5.9. With only the radiative loss of a perfect absorber with that gap, a film's efficiency would be 11.1%. That is as uncertain as the absorption near the edge.", "The shift exceeds the gap that it corrects, so the strength of the absorption near the edge is uncertain. If p, d or f levels of Tl and Au form a band edge, spin–orbit coupling mixes them, which can brighten a weak or forbidden transition, though not one that parity forbids, and can shrink the spread between polarisations.", "Spin–orbit coupling, which is left out, narrows the least direct gap by 0.05 eV, and may move the onsets by as much.", "In hindsight, the test on AgO probably shows no error of HSE06's.", "The remaining notes are on the crystal's structure and ground state.", "The crystal's relaxation moved far from the starting structure."]}, "run_times": {"this_property": ["HSE06 single point with band energies (12 atoms, 96 k-points, bands at 6 k-points): 42 s on 16 vCPUs (Intel Xeon).", "r²SCAN single point with independent-particle optics (12 atoms, 96 k-points, 102 bands, k·p interpolation between the k-points): 76 s on 4 vCPUs (Intel Xeon).", "r²SCAN single point with independent-particle optics (12 atoms, 96 k-points, 1 k-point for the optics, 17 empty bands): 28 s on 4 vCPUs (Intel Xeon).", "Together these used 18 vCPU-minutes."]}}